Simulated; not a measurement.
{"formula": "C15H15NO8", "space_group": "P-1", "property": "electric field gradients and quadrupole couplings", "method": {"name": "r²SCAN+rVV10", "program": "dft", "known_error": "In our tests on 74 crystals, 83 quadrupole couplings of various elements lay typically 10% from the measured ones, and within 25% four times in five, though small ones can be far off."}, "notes": ["The gradients are for atoms at rest. Vzz is the tensor's principal value of largest size. A coupling is the size of eQVzz/h, for the isotope's tabulated quadrupole moment Q (Stone, IAEA, INDC(NDS)-0833, 2021). A site's number counts its element's sites in the structure's order.", "Our tests had no ²H, and no ¹⁴N in a molecule. Where water or a CH₃, NH₃ or NH₄ group turns, a measured coupling is an average, and can be far smaller.", "The remaining notes are on the crystal's structure and ground state.", "In a crystal of molecules, the gap in r²SCAN+rVV10 was typically 35 to 45% narrower than by G₀W₀ in our tests."], "caution": "Some of these results are doubtful; see the notes after them.", "values": {"sites": {"C1": {"Vzz_1e21_V_per_m2": -1.02, "asymmetry": 0.93}, "C2": {"Vzz_1e21_V_per_m2": -3.3, "asymmetry": 0.98}, "C3": {"Vzz_1e21_V_per_m2": -2.84, "asymmetry": 0.66}, "C4": {"Vzz_1e21_V_per_m2": 3.26, "asymmetry": 0.85}, "C5": {"Vzz_1e21_V_per_m2": 3.02, "asymmetry": 0.07}, "C6": {"Vzz_1e21_V_per_m2": -0.78, "asymmetry": 0.22}, "C7": {"Vzz_1e21_V_per_m2": 3.59, "asymmetry": 0.29}, "C8": {"Vzz_1e21_V_per_m2": 3.47, "asymmetry": 0.27}, "C9": {"Vzz_1e21_V_per_m2": 2.23, "asymmetry": 0.46}, "C10": {"Vzz_1e21_V_per_m2": -3.03, "asymmetry": 0.75}, "C11": {"Vzz_1e21_V_per_m2": 2.82, "asymmetry": 0.05}, "C12": {"Vzz_1e21_V_per_m2": 3.48, "asymmetry": 0.94}, "C13": {"Vzz_1e21_V_per_m2": 3.18, "asymmetry": 0.21}, "C14": {"Vzz_1e21_V_per_m2": 5.4, "asymmetry": 0.07}, "C15": {"Vzz_1e21_V_per_m2": 5.36, "asymmetry": 0.1}, "H1": {"Vzz_1e21_V_per_m2": 3.4, "asymmetry": 0.15, "isotope": "2H", "quadrupole_coupling_size_MHz": 0.235, "highest_NQR_line_MHz": 0.185}, "H2": {"Vzz_1e21_V_per_m2": 2.75, "asymmetry": 0.04, "isotope": "2H", "quadrupole_coupling_size_MHz": 0.19, "highest_NQR_line_MHz": 0.144}, "H3": {"Vzz_1e21_V_per_m2": 2.73, "asymmetry": 0.06, "isotope": "2H", "quadrupole_coupling_size_MHz": 0.189, "highest_NQR_line_MHz": 0.145}, "H4": {"Vzz_1e21_V_per_m2": 2.71, "asymmetry": 0.04, "isotope": "2H", "quadrupole_coupling_size_MHz": 0.187, "highest_NQR_line_MHz": 0.142}, "H5": {"Vzz_1e21_V_per_m2": 2.81, "asymmetry": 0.02, "isotope": "2H", "quadrupole_coupling_size_MHz": 0.194, "highest_NQR_line_MHz": 0.147}, "H6": {"Vzz_1e21_V_per_m2": 2.81, "asymmetry": 0.1, "isotope": "2H", "quadrupole_coupling_size_MHz": 0.194, "highest_NQR_line_MHz": 0.15}, "H7": {"Vzz_1e21_V_per_m2": 2.65, "asymmetry": 0.02, "isotope": "2H", "quadrupole_coupling_size_MHz": 0.183, "highest_NQR_line_MHz": 0.138}, "H8": {"Vzz_1e21_V_per_m2": 2.78, "asymmetry": 0.07, "isotope": "2H", "quadrupole_coupling_size_MHz": 0.192, "highest_NQR_line_MHz": 0.147}, "H9": {"Vzz_1e21_V_per_m2": 2.89, "asymmetry": 0.07, "isotope": "2H", "quadrupole_coupling_size_MHz": 0.199, "highest_NQR_line_MHz": 0.153}, "H10": {"Vzz_1e21_V_per_m2": 2.76, "asymmetry": 0.08, "isotope": "2H", "quadrupole_coupling_size_MHz": 0.191, "highest_NQR_line_MHz": 0.147}, "H11": {"Vzz_1e21_V_per_m2": 2.76, "asymmetry": 0.09, "isotope": "2H", "quadrupole_coupling_size_MHz": 0.191, "highest_NQR_line_MHz": 0.147}, "H12": {"Vzz_1e21_V_per_m2": 2.9, "asymmetry": 0.04, "isotope": "2H", "quadrupole_coupling_size_MHz": 0.2, "highest_NQR_line_MHz": 0.152}, "H13": {"Vzz_1e21_V_per_m2": 2.77, "asymmetry": 0.1, "isotope": "2H", "quadrupole_coupling_size_MHz": 0.192, "highest_NQR_line_MHz": 0.148}, "H14": {"Vzz_1e21_V_per_m2": 2.76, "asymmetry": 0.09, "isotope": "2H", "quadrupole_coupling_size_MHz": 0.191, "highest_NQR_line_MHz": 0.147}, "H15": {"Vzz_1e21_V_per_m2": 2.82, "asymmetry": 0.08, "isotope": "2H", "quadrupole_coupling_size_MHz": 0.195, "highest_NQR_line_MHz": 0.15}, "O1": {"Vzz_1e21_V_per_m2": -15.2, "asymmetry": 0.13, "isotope": "17O", "quadrupole_coupling_size_MHz": 9.39, "highest_NQR_line_MHz": 2.81}, "O2": {"Vzz_1e21_V_per_m2": 15.7, "asymmetry": 0.9, "isotope": "17O", "quadrupole_coupling_size_MHz": 9.74, "highest_NQR_line_MHz": 2.62}, "O3": {"Vzz_1e21_V_per_m2": 16.8, "asymmetry": 0.72, "isotope": "17O", "quadrupole_coupling_size_MHz": 10.4, "highest_NQR_line_MHz": 2.88}, "O4": {"Vzz_1e21_V_per_m2": -22.2, "asymmetry": 0.68, "isotope": "17O", "quadrupole_coupling_size_MHz": 13.8, "highest_NQR_line_MHz": 3.84}, "O5": {"Vzz_1e21_V_per_m2": 15.4, "asymmetry": 0.31, "isotope": "17O", "quadrupole_coupling_size_MHz": 9.53, "highest_NQR_line_MHz": 2.81}, "O6": {"Vzz_1e21_V_per_m2": -14.7, "asymmetry": 0.08, "isotope": "17O", "quadrupole_coupling_size_MHz": 9.11, "highest_NQR_line_MHz": 2.73}, "O7": {"Vzz_1e21_V_per_m2": -22.2, "asymmetry": 0.66, "isotope": "17O", "quadrupole_coupling_size_MHz": 13.7, "highest_NQR_line_MHz": 3.84}, "O8": {"Vzz_1e21_V_per_m2": 15.0, "asymmetry": 0.28, "isotope": "17O", "quadrupole_coupling_size_MHz": 9.28, "highest_NQR_line_MHz": 2.74}, "N": {"Vzz_1e21_V_per_m2": -2.55, "asymmetry": 0.01, "Vzz_axis": "at 61° to its shortest bond (to O)", "isotope": "14N", "quadrupole_coupling_size_MHz": 1.26, "highest_NQR_line_MHz": 0.95}}}, "structure": {"cell": {"a": 7.743, "b": 7.926, "c": 13.184, "alpha": 75.27, "beta": 75.21, "gamma": 70.94}, "sites": [["C", "2i", 0.0392, 0.0692, 0.2931], ["C", "2i", 0.0874, 0.9782, 0.1975], ["C", "2i", 0.1071, 0.752, 0.888], ["C", "2i", 0.1365, 0.6329, 0.9923], ["C", "2i", 0.144, 0.5341, 0.656], ["C", "2i", 0.1679, 0.8227, 0.6895], ["C", "2i", 0.171, 0.4119, 0.5912], ["C", "2i", 0.2009, 0.6928, 0.6156], ["C", "2i", 0.2184, 0.7198, 0.7949], ["C", "2i", 0.2546, 0.4504, 0.4848], ["C", "2i", 0.2828, 0.7288, 0.5079], ["C", "2i", 0.2948, 0.8836, 0.1625], ["C", "2i", 0.31, 0.6078, 0.4416], ["C", "2i", 0.3314, 0.3818, 0.0843], ["C", "2i", 0.3964, 0.1269, 0.8454], ["H", "2i", 0.0203, 0.7892, 0.1594], ["H", "2i", 0.0704, 0.9664, 0.3637], ["H", "2i", 0.0786, 0.5055, 0.7394], ["H", "2i", 0.1262, 0.1598, 0.2794], ["H", "2i", 0.1284, 0.2889, 0.6227], ["H", "2i", 0.2239, 0.3116, 0.1141], ["H", "2i", 0.253, 0.9169, 0.6521], ["H", "2i", 0.3259, 0.8522, 0.4758], ["H", "2i", 0.3444, 0.6086, 0.7965], ["H", "2i", 0.3328, 0.4572, 0.1422], ["H", "2i", 0.3252, 0.0688, 0.8082], ["H", "2i", 0.3762, 0.6321, 0.3585], ["H", "2i", 0.356, 0.2746, 0.8244], ["H", "2i", 0.3665, 0.0867, 0.9321], ["H", "2i", 0.4665, 0.2875, 0.0635], ["O", "2i", 0.0198, 0.649, 0.0742], ["O", "2i", 0.0164, 0.1422, 0.7825], ["O", "2i", 0.0535, 0.111, 0.101], ["O", "2i", 0.2399, 0.1785, 0.4592], ["O", "2i", 0.2967, 0.5052, 0.9857], ["O", "2i", 0.3447, 0.7684, 0.108], ["O", "2i", 0.3636, 0.3502, 0.3243], ["O", "2i", 0.4069, 0.9457, 0.1948], ["N", "2i", 0.288, 0.3178, 0.4182]], "relaxed_in": "r²SCAN+rVV10", "starting_structure": "a measured one from the Crystallography Open Database"}, "ground_state": {"method": "r²SCAN+rVV10", "program": "dft", "energy_above_hull_meV_per_atom": 325, "magnetic_order": "none"}, "notes_on_the_results": {"notes": ["By Löwdin's projections, N's p orbital along the axis of Vzz holds 1.13 electrons, and the two across it 1.06 each on average. These counts move charge from anions to cations, so they compare only between sites with like neighbours, and to about 0.03 electron. In our tests an imbalance of under 0.2 electron followed the gradient poorly.", "Where the asymmetry is near 1, Vzz's sign and axis say little."]}, "run_times": {"this_property": ["r²SCAN+rVV10 single point with electric field gradients (78 atoms, 75 k-points): 69 s on 16 vCPUs (Intel Xeon).", "r²SCAN+rVV10 single point (78 atoms, 75 k-points): 1.9 min on 16 vCPUs (Intel Xeon).", "Together these used 49 vCPU-minutes."]}}